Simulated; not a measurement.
{"title": "On InF₃(01-12), Hhfac hands one hfac to one In atom, and leaves with one of the surface's halogen atoms", "sort": "barrier of a ligand exchange", "process": "A model of a step in thermal atomic layer etching. Materials and reagents are varied systematically, so this pair needn't be a known or workable etch.", "equation": "F* + Hhfac → hfac* + HF", "notation": "A star marks what is bound to the surface. Each gas is the one written molecule, though some would condense or form dimers, as those of Al and Ga do strongly. hfac is hexafluoroacetylacetonate.", "surface": "InF₃(01-12). The reacting atom is one of the top In atoms, chosen for its low coordination. It starts with 6 F as neighbours, of which no F is terminal. Only paths that hand the ligand to that atom were searched.", "series": [{"series": "On fluorides and fluorinated surfaces, Hhfac hands one hfac to a metal atom, and leaves with one of the surface's halogen atoms", "what_changes": "the surface", "here": "InF₃(01-12)"}, {"series": "On InF₃(01-12), HL hands one L to one In atom, and leaves with one of the surface's halogen atoms", "what_changes": "the ligand L", "here": "hfac"}], "method": {"slab": "The slab was cut from the crystal, at r²SCAN+rVV10's lattice, as a stoichiometric and nonpolar one whose ending the learned potential PET-MAD chose. Both its sides were relaxed in r²SCAN+rVV10 before its lowest atoms were held. As it relaxed, the face rebuilt itself, so that its top octahedra share edges in pairs, and none has a terminal F. For this record DFT relaxed all but the 24 held atoms of the slab's 96 (In₂₄F₇₂), in a periodic cell of 11.46 by 11.74 Å at 61° (1.17 nm²) that is 30 Å high.", "dft": "Plane-wave PAW DFT, with a cutoff of 570 eV (around which the plane waves fade out), the Γ point alone, Gaussian smearing of 0.02 eV and a dipole correction. Each gas is one molecule in a box, at the same cutoff. Structures were converged on r²SCAN+rVV10's own forces, to 0.03 eV/Å unless a doubt says otherwise, by our optimiser, in which a learned potential only chooses the next point. Each energy is then a single point with a search for lower electronic states, magnetic ones included. The values in HSE06-D3(BJ), rev-vdW-DF2, RPBE and ωB97M-V are such single points on r²SCAN+rVV10's structures, and not those methods' own minima or saddles. RPBE has no dispersion term, so can put a state that dispersion binds, as it does a large adsorbed molecule, far too high.", "search": "Paths were searched with the potential PET-MAD (PET-MAD-S 1.6, learned from r²SCAN without spin), with D3(BJ) added. From 32 choices of reacting atoms it relaxed 224 poses with the bonds half made, tried to climb from 38 of them to saddles, and drove the bonds from 20 other starts, and found 20 paths, repeats included. The choices were of these sorts: H goes to a bridging F of the same In atom; H goes to a bridging F that isn't bonded to that In atom. 5 of the lowest paths were then tried in DFT. The record gives one that runs downhill from the gas if there is one, and otherwise the lowest, preferring those without side reactions. Each saddle has a negative curvature in DFT, and was followed down on both sides. A lower path, or another reaction altogether, may exist. Any barrier between the gas and the path's start wasn't searched for in DFT. Where a path's products lie above its saddle, it was ranked mostly by their energy in the potential. The potential also searched for deeper bound states, from about 30 starts in which the ligand had already passed. In r²SCAN+rVV10, none had a rise to the products over 0.1 eV above the path's largest.", "zero_point_terms": "They are harmonic, from the vibrations of 17 atoms at and around the reacting bonds, with all the others held. None is given for a value whose free molecule isn't wholly among those atoms.", "warnings": "The optimiser's points go through the program's interface for dynamics, which can warn of a trajectory's energy whenever the search jumps to an unrelated structure. A real change of electronic state at a given structure shows against its single point, and is then listed as a doubt."}, "known_errors": ["This sort missed our check against the temperatures at which chlorosilanes begin to exchange Cl for F on fluoride powders, which tests only an order. Over 14 cases, the path's highest point over the free reagent in r²SCAN+rVV10 put 16 of 22 like pairs (73%) in the measured order, where the mark was 75% and chance gives 50%. No other reagent or sort of surface was tested. Si(CH₃)₄, which doesn't react, lay above SiCl₄ on 5 of the 5 fluorides that have both values, where the mark was 5 of 6. No single step's measured barrier was found.", "A search with twice the effort and another seed led DFT to a highest saddle or a product over 0.1 eV lower in 8 of 28 repeated cases (by up to 1.19 eV), and to another sort of outcome in 3. On bare oxides alone, it found a lower one in 4 of 7. A finer k-mesh changed 14 cases' energies by 0.003 eV on average (0.4% of their mean size), and by at most 0.01.", "Molecules and crystals passed our check of the changes between like cases, against measured or tabulated enthalpies, which include the vibrations that these energies lack. r²SCAN+rVV10's mean errors, with their shares of the enthalpies' mean size, were 0.17 eV (5%) for 19 sublimations of halides, 0.10 eV (9%) for 13 gaseous dimers and adducts, 0.31 eV (33%) for 9 gas reactions that each exchange two to four F for Cl (half of it from InF₃ alone) and 0.33 eV (35%) for 4 reactions that form gaseous acetylacetonates. In the first two groups its values mostly lie above the enthalpies. On r²SCAN+rVV10's structures the four shares were 4, 8, 50 and 52% in HSE06-D3(BJ); 11, 10, 39 and 46% in rev-vdW-DF2; 43, 42, 41 and 53% in RPBE; 4, 5, 35 and 24% in ωB97M-V.", "Energies are electronic ones, extrapolated to no smearing, with no zero-point, thermal or entropy terms and no spin–orbit coupling. They hold for this slab and coverage, and the slab's size wasn't varied for this case."], "doubts": ["Some of these results are doubtful; see the notes after them."], "reacting_bonds": {"site_and_mechanism": "H goes to a bridging F of the same In atom", "bonds_to_form": ["O98–In22", "H97–F91"], "bonds_to_break": ["H97–O110"], "bonds_free_to_break_or_stay": ["F91–In22", "F91–In24"]}, "outcome": "Two saddles were found on the path. The step's largest rise is from intermediate 1 to the products apart.", "values": [{"quantity": "barrier", "definition": "The energy of saddle 2 less that of intermediate 1. It's the path's largest rise from a minimum to a later saddle.", "eV": {"r²SCAN+rVV10": 0.47, "HSE06-D3(BJ)": 0.58, "rev-vdW-DF2": 0.53, "RPBE": 0.81, "ωB97M-V": 0.39}, "agreement": "The slab's 4 methods with dispersion span 0.19 eV, or 40% of r²SCAN+rVV10's value.", "zero_point_term_to_add_eV": {"r²SCAN+rVV10": -0.03}}, {"quantity": "saddle's energy from the gas", "definition": "The energy of saddle 2 less that of the reactants apart. It's negative where the saddle lies below the gas's level.", "eV": {"r²SCAN+rVV10": -0.47, "HSE06-D3(BJ)": -0.22, "rev-vdW-DF2": -0.19, "RPBE": 0.94, "ωB97M-V": -0.44}, "agreement": "The slab's 4 methods with dispersion agree on the sign, and span 0.28 eV, or 60% of r²SCAN+rVV10's value. RPBE, without dispersion, has the opposite sign to r²SCAN+rVV10."}, {"quantity": "reverse barrier", "definition": "The energy of saddle 2 less that of the path's end. It's the largest such rise on the way back from the path's end. Each method takes its own largest such value, among the sound states that it calculated, so in RPBE it's from intermediate 1 to saddle 1.", "eV": {"r²SCAN+rVV10": 0.3, "HSE06-D3(BJ)": 0.3, "rev-vdW-DF2": 0.28, "RPBE": 0.34, "ωB97M-V": 0.26}, "agreement": "The slab's 4 methods with dispersion span 0.04 eV, or 13% of r²SCAN+rVV10's value.", "zero_point_term_to_add_eV": {"r²SCAN+rVV10": -0.01}}, {"quantity": "largest rise", "definition": "Each method's own largest rise from one state to a later one, between the reactants and the products, among the states that it calculated. In r²SCAN+rVV10 it's from intermediate 1 to the products apart.", "eV": {"r²SCAN+rVV10": 1.39, "HSE06-D3(BJ)": 1.34, "rev-vdW-DF2": 1.28, "RPBE": 1.29, "ωB97M-V": 1.26}, "agreement": "The slab's 4 methods with dispersion span 0.13 eV, or 9% of r²SCAN+rVV10's value.", "zero_point_term_to_add_eV": {"r²SCAN+rVV10": -0.08}}, {"quantity": "adsorption energy", "definition": "The energy of intermediate 1 less that of the reactants apart. It's negative where the gas binds, before it reacts. Only places near the reacting sites were searched.", "eV": {"r²SCAN+rVV10": -0.94, "HSE06-D3(BJ)": -0.8, "rev-vdW-DF2": -0.72, "RPBE": 0.13, "ωB97M-V": -0.84}, "agreement": "The slab's 4 methods with dispersion agree on the sign, and span 0.22 eV, or 23% of r²SCAN+rVV10's value. RPBE, without dispersion, has the opposite sign to r²SCAN+rVV10."}, {"quantity": "reaction energy", "definition": "The energy of the products apart less that of the reactants apart. It's negative where the step releases energy. The surface after was relaxed from this path's end, and may not be in its lowest form.", "eV": {"r²SCAN+rVV10": 0.44, "HSE06-D3(BJ)": 0.54, "rev-vdW-DF2": 0.56, "RPBE": 1.29, "ωB97M-V": 0.42}, "agreement": "The slab's 4 methods with dispersion agree on the sign, and span 0.14 eV, or 32% of r²SCAN+rVV10's value. RPBE, without dispersion, has the same sign as r²SCAN+rVV10."}, {"quantity": "reaction energy before anything leaves", "definition": "The energy of the path's end less that of the reactants apart.", "eV": {"r²SCAN+rVV10": -0.77, "HSE06-D3(BJ)": -0.52, "rev-vdW-DF2": -0.47, "RPBE": 0.67, "ωB97M-V": -0.7}, "agreement": "The slab's 4 methods with dispersion agree on the sign, and span 0.30 eV, or 39% of r²SCAN+rVV10's value. RPBE, without dispersion, has the opposite sign to r²SCAN+rVV10."}, {"quantity": "desorption energy of what leaves", "definition": "The energy of the products apart less that of the path's end. It includes the surface's relaxation afterwards, and no barrier to it was searched for.", "eV": {"r²SCAN+rVV10": 1.21, "HSE06-D3(BJ)": 1.06, "rev-vdW-DF2": 1.04, "RPBE": 0.61, "ωB97M-V": 1.12}, "agreement": "The slab's 4 methods with dispersion agree on the sign, and span 0.17 eV, or 14% of r²SCAN+rVV10's value. RPBE, without dispersion, has the same sign as r²SCAN+rVV10.", "zero_point_term_to_add_eV": {"r²SCAN+rVV10": -0.06}}, {"quantity": "reaction energy once the surface has settled", "definition": "The same equation's energy, with the surface after in the lowest form that a separate search found for the ligand on that atom. It was relaxed by DFT, at a cutoff of 570 eV throughout, and no path to it was calculated. This record's doubts don't cover that form.", "eV": {"r²SCAN+rVV10": -0.4, "rev-vdW-DF2": -0.19, "RPBE": 0.58, "HSE06-D3(BJ)": -0.34, "ωB97M-V": -0.43}, "agreement": "The slab's 4 methods with dispersion agree on the sign, and span 0.24 eV, or 60% of r²SCAN+rVV10's value. RPBE, without dispersion, has the opposite sign to r²SCAN+rVV10."}], "rate_constants": {"about": "log₁₀ of rates in s⁻¹ over one saddle at one site, by harmonic transition-state theory. Each takes its method's energies, and r²SCAN+rVV10's quantum vibrations of the atoms that the zero-point terms cover, with those under 50 cm⁻¹ raised to that. The spread is that of the methods with dispersion. It isn't the whole error, since tunnelling, other paths, anharmonic motion and the other atoms' entropy are left out. None is given where a barrier is too low for the theory, or from a molecule that the method binds by under 3kT. They haven't been checked against measurements, and aren't rates of growth or etching.", "tables": [{"of": "From intermediate 1 over saddle 2. The molecule can desorb instead, so this doesn't rank gases by how readily they react. The products lie above this saddle, so the whole step can be far slower.", "rates": [{"celsius": 150, "log10_per_second": {"r²SCAN+rVV10": 7.5, "HSE06-D3(BJ)": 6.3, "rev-vdW-DF2": 6.9, "RPBE": null, "ωB97M-V": 8.5}, "spread_in_decades": 2.2}, {"celsius": 250, "log10_per_second": {"r²SCAN+rVV10": 8.6, "HSE06-D3(BJ)": 7.6, "rev-vdW-DF2": 8.1, "RPBE": null, "ωB97M-V": 9.4}, "spread_in_decades": 1.8}, {"celsius": 350, "log10_per_second": {"r²SCAN+rVV10": 9.4, "HSE06-D3(BJ)": 8.5, "rev-vdW-DF2": 8.9, "RPBE": null, "ωB97M-V": 10.0}, "spread_in_decades": 1.5}]}, {"of": "Backwards from the path's end over saddle 2. The molecule can desorb instead, so this doesn't rank gases by how readily they react. In RPBE another of the path's rises is larger, so there the step can be slower than this.", "rates": [{"celsius": 150, "log10_per_second": {"r²SCAN+rVV10": 9.4, "HSE06-D3(BJ)": 9.4, "rev-vdW-DF2": 9.6, "RPBE": 9.8, "ωB97M-V": 9.8}, "spread_in_decades": 0.4}, {"celsius": 250, "log10_per_second": {"r²SCAN+rVV10": 10.1, "HSE06-D3(BJ)": 10.1, "rev-vdW-DF2": 10.3, "RPBE": 10.4, "ωB97M-V": 10.5}, "spread_in_decades": 0.4}, {"celsius": 350, "log10_per_second": {"r²SCAN+rVV10": 10.6, "HSE06-D3(BJ)": 10.6, "rev-vdW-DF2": 10.8, "RPBE": 10.9, "ωB97M-V": 10.9}, "spread_in_decades": 0.3}]}]}, "notes": ["Where two minima follow each other on the path, the saddle between them wasn't located. They can differ in conformation or in bonding.", "In the potential, 4 of the 20 paths that were found reached the product with no saddle."], "states": {"about": "All of these are r²SCAN+rVV10's, unless a key names another method. An atom's number is its place in the cell, and a bonded neighbour is any atom within about 1.3 times the sum of the covalent radii, which at a saddle can be a mere contact. Energies count from the surface before the step, with any arriving gas far away. An imaginary wavenumber is from DFT's curvature along a direction that the optimiser's model gave, so its size is a lower limit. Stiff vibrations are the harmonic ones above 1300 cm⁻¹, of the atoms around the reacting bonds alone. A slab's gap and edges are those of the whole thin slab at its k-points, surface states and underside included, so they aren't the material's own. Where a molecule has no bound empty level, its LUMO is a state of its box. The dipole is the whole cell's, and is positive where its positive end is on top.", "in_order": [{"state": "the surface before the step", "is": "a minimum", "lengths_Å": {"F91–In22": 2.13, "F91–In24": 2.12}, "bonded_neighbours_Å": {"In22": "F41 2.08, F42 2.08, F74 2.09, F86 2.09, F88 2.10, F91 2.13", "In24": "F70 2.06, F61 2.08, F86 2.10, F84 2.10, F77 2.11, F91 2.12", "F91": "In24 2.12, In22 2.13"}, "bader_charges_e": {"In22": 2.23, "In24": 2.23, "F91": -0.73}, "gap_eV": {"r²SCAN+rVV10": 4.75, "HSE06-D3(BJ)": 6.19}, "band_edges_from_the_vacuum_eV": {"r²SCAN+rVV10": {"highest_filled": -9.62, "lowest_empty": -4.87}, "HSE06-D3(BJ)": {"highest_filled": -10.73, "lowest_empty": -4.55}}, "dipole_e_Å": -0.01}, {"state": "the arriving gas", "is": "a molecule of C₅H₂O₂F₆", "lengths_Å": {"H97–O110": 1.01}, "stiff_vibrations_per_cm": [1388, 1543, 1665, 2895], "bonded_neighbours_Å": {"H97": "O110 1.01", "O98": "C99 1.23", "O110": "H97 1.01, C105 1.31"}, "bader_charges_e": {"H97": 0.65, "O98": -1.15, "O110": -1.16}, "homo_lumo_gap_eV": {"r²SCAN+rVV10": 3.76, "HSE06-D3(BJ)": 4.67}}, {"state": "the path's start", "is": "a minimum", "energy_eV": -0.77, "lengths_Å": {"O98–In22": 2.29, "H97–F91": 1.66, "H97–O110": 0.99, "F91–In22": 2.35, "F91–In24": 2.07}, "stiff_vibrations_per_cm": [1339, 1469, 1657, 3235], "bonded_neighbours_Å": {"In22": "F88 2.08, F86 2.08, F74 2.10, F41 2.10, F42 2.13, F91 2.35, O98 2.29", "In24": "F70 2.05, F61 2.06, F91 2.07, F86 2.09, F84 2.10, F77 2.13", "F91": "In24 2.07, In22 2.35", "H97": "O110 0.99", "O98": "C99 1.24, In22 2.29", "O110": "H97 0.99, C105 1.30"}, "bader_charges_e": {"In22": 2.25, "In24": 2.23, "F91": -0.76, "H97": 0.69, "O98": -1.2, "O110": -1.18, "sum over the atoms from the gas": 0.03}, "gap_eV": {"r²SCAN+rVV10": 3.31, "HSE06-D3(BJ)": 4.16}, "dipole_e_Å": 0.27}, {"state": "saddle 1", "is": "a saddle", "energy_eV": -0.76, "lengths_Å": {"O98–In22": 2.22, "H97–F91": 1.53, "H97–O110": 1.01, "F91–In22": 2.62, "F91–In24": 2.04}, "angles_deg": {"F91–In22–O98": 63, "O110–H97–F91": 159, "In22–F91–H97": 95, "In24–F91–H97": 158}, "imaginary_wavenumber_per_cm": 45, "stiff_vibrations_per_cm": [1318, 1487, 1652, 2964], "bonded_neighbours_Å": {"In22": "F86 2.06, F88 2.08, F41 2.09, F74 2.10, F42 2.11, O98 2.22", "In24": "F70 2.04, F91 2.04, F61 2.06, F86 2.09, F84 2.11, F77 2.13", "F91": "In24 2.04", "H97": "O110 1.01", "O98": "C99 1.24, In22 2.22", "O110": "H97 1.01, C105 1.29"}, "bader_charges_e": {"In22": 2.25, "In24": 2.23, "F91": -0.77, "H97": 0.7, "O98": -1.2, "O110": -1.19}, "gap_eV": {"r²SCAN+rVV10": 3.24, "HSE06-D3(BJ)": 4.08}, "dipole_e_Å": 0.21}, {"state": "intermediate 1", "is": "a minimum", "energy_eV": -0.94, "lengths_Å": {"O98–In22": 2.14, "H97–F91": 1.36, "H97–O110": 1.05, "F91–In22": 3.83, "F91–In24": 2.03}, "stiff_vibrations_per_cm": [1381, 1507, 1644, 2270], "bonded_neighbours_Å": {"In22": "F86 2.04, F42 2.05, F41 2.06, F88 2.09, F74 2.12, O98 2.14", "In24": "F91 2.03, F70 2.04, F86 2.07, F61 2.08, F84 2.12, F77 2.14", "F91": "In24 2.03", "H97": "O110 1.05", "O98": "C99 1.25, In22 2.14", "O110": "H97 1.05, C105 1.28"}, "bader_charges_e": {"In22": 2.24, "In24": 2.24, "F91": -0.75, "H97": 0.7, "O98": -1.22, "O110": -1.19}, "gap_eV": {"r²SCAN+rVV10": 3.14, "HSE06-D3(BJ)": 3.98}, "dipole_e_Å": 0.17}, {"state": "saddle 2", "is": "a saddle", "energy_eV": -0.47, "lengths_Å": {"O98–In22": 2.14, "H97–F91": 0.97, "H97–O110": 2.01, "F91–In22": 3.77, "F91–In24": 2.21}, "angles_deg": {"F91–In22–O98": 41, "O110–H97–F91": 132, "In22–F91–H97": 45, "In24–F91–H97": 119}, "imaginary_wavenumber_per_cm": 449, "stiff_vibrations_per_cm": [1446, 1678, 3146], "bonded_neighbours_Å": {"In22": "F42 2.05, F86 2.07, F41 2.08, F88 2.08, F74 2.10, O98 2.14", "In24": "F70 2.03, F86 2.05, F61 2.05, F84 2.09, F77 2.10, F91 2.21", "F91": "H97 0.97, In24 2.21", "H97": "F91 0.97", "O98": "C99 1.30, In22 2.14", "O110": "C105 1.23"}, "bader_charges_e": {"In22": 2.22, "In24": 2.24, "F91": -0.76, "H97": 0.76, "O98": -1.23, "O110": -1.16}, "gap_eV": {"r²SCAN+rVV10": 2.44, "HSE06-D3(BJ)": 3.31}, "dipole_e_Å": 0.02}, {"state": "intermediate 2", "is": "a minimum", "energy_eV": -0.75, "lengths_Å": {"O98–In22": 2.19, "H97–F91": 1.02, "H97–O110": 3.04, "F91–In22": 3.75, "F91–In24": 2.18}, "other_bonds_since_the_reactants": "In20–O110 formed"}, {"state": "the path's end", "is": "a minimum", "energy_eV": -0.77, "lengths_Å": {"O98–In22": 2.19, "H97–F91": 1.03, "H97–O110": 3.19, "F91–In22": 3.77, "F91–In24": 2.17}, "stiff_vibrations_per_cm": [1387, 1681, 2163], "bonded_neighbours_Å": {"In22": "F42 2.04, F74 2.05, F88 2.07, F86 2.07, F41 2.08, O98 2.19", "In24": "F70 2.03, F61 2.05, F86 2.07, F84 2.09, F77 2.11, F91 2.17", "F91": "H97 1.03, In24 2.17", "H97": "F91 1.03", "O98": "C99 1.31, In22 2.19", "O110": "C105 1.23, In20 2.34"}, "bader_charges_e": {"In22": 2.22, "In24": 2.24, "F91": -0.74, "H97": 0.73, "O98": -1.25, "O110": -1.17}, "gap_eV": {"r²SCAN+rVV10": 3.31, "HSE06-D3(BJ)": 4.26}, "dipole_e_Å": 0.25, "other_bonds_since_the_reactants": "In20–O110 formed"}, {"state": "the surface after the step", "is": "a minimum", "lengths_Å": {"O98–In22": 2.11}, "stiff_vibrations_per_cm": [1470, 1650], "bonded_neighbours_Å": {"In22": "F74 2.05, F42 2.05, F88 2.08, F41 2.09, F86 2.10, O98 2.11", "In24": "F70 2.02, F61 2.02, F86 2.03, F84 2.07, F77 2.08", "O98": "C99 1.28, In22 2.11", "O110": "C105 1.24, In20 2.23"}, "bader_charges_e": {"In22": 2.22, "In24": 2.22, "O98": -1.23, "O110": -1.19}, "gap_eV": {"r²SCAN+rVV10": 2.58, "HSE06-D3(BJ)": 3.42}, "band_edges_from_the_vacuum_eV": {"r²SCAN+rVV10": {"highest_filled": -7.33, "lowest_empty": -4.76}, "HSE06-D3(BJ)": {"highest_filled": -7.85, "lowest_empty": -4.43}}, "dipole_e_Å": 0.06, "other_bonds_since_the_reactants": "In20–O110 formed"}, {"state": "the leaving gas", "is": "a molecule of HF", "lengths_Å": {"H97–F91": 0.92}, "stiff_vibrations_per_cm": [4093], "bonded_neighbours_Å": {"F91": "H97 0.92", "H97": "F91 0.92"}, "bader_charges_e": {"F91": -0.72, "H97": 0.72}, "homo_lumo_gap_eV": {"r²SCAN+rVV10": 9.74, "HSE06-D3(BJ)": 10.74}}]}, "structures": {"about": "Positions in Å of the reacting groups and the atoms that hold them, with the vacuum along +z. The minima and saddles are r²SCAN+rVV10's. The slab is periodic in its plane, so two bonded atoms may be printed a cell apart.", "the path's start": "In20 4.90 2.52 14.91; In22 1.97 -0.16 15.08; In24 4.44 -2.58 14.82; F41 0.35 1.10 15.53; F42 1.42 0.54 13.15; F61 4.47 -3.43 12.94; F70 5.65 -4.09 15.48; F74 3.31 1.35 15.64; F77 2.73 -3.68 15.45; F84 6.27 -1.56 14.69; F86 3.26 -1.18 13.80; F88 0.44 -1.56 14.94; F91 3.68 -1.28 16.25; H97 3.79 -0.23 17.52; O98 1.63 -0.27 17.34; C99 1.33 0.57 18.19; C100 -0.17 0.75 18.54; F101 -0.60 1.97 18.14; F102 -0.92 -0.17 17.96; F103 -0.35 0.68 19.87; C104 2.24 1.37 18.92; C105 3.59 1.20 18.84; C106 4.53 2.10 19.65; F107 3.86 2.92 20.46; F108 5.36 1.37 20.39; F109 5.26 2.84 18.81; O110 4.29 0.35 18.16; H111 1.86 2.11 19.60", "saddle 1": "In20 4.91 2.51 14.90; In22 1.93 -0.14 15.06; In24 4.47 -2.59 14.85; F41 0.31 1.09 15.53; F42 1.43 0.57 13.13; F61 4.46 -3.42 12.96; F70 5.66 -4.12 15.49; F74 3.32 1.33 15.62; F77 2.72 -3.67 15.45; F84 6.31 -1.59 14.65; F86 3.27 -1.17 13.89; F88 0.43 -1.56 14.88; F91 3.87 -1.35 16.36; H97 3.98 -0.29 17.46; O98 1.69 -0.34 17.26; C99 1.40 0.48 18.15; C100 -0.10 0.64 18.52; F101 -0.53 1.87 18.19; F102 -0.85 -0.26 17.92; F103 -0.25 0.51 19.85; C104 2.31 1.25 18.89; C105 3.67 1.13 18.81; C106 4.56 2.05 19.65; F107 3.85 2.85 20.45; F108 5.39 1.33 20.41; F109 5.29 2.82 18.84; O110 4.41 0.34 18.12; H111 1.91 1.97 19.60", "saddle 2": "In20 4.88 2.54 14.93; In22 1.78 -0.03 14.92; In24 4.55 -2.65 14.91; F41 0.10 0.99 15.60; F42 1.43 0.68 13.02; F61 4.41 -3.36 12.99; F70 5.70 -4.21 15.53; F74 3.03 1.60 15.35; F77 2.77 -3.59 15.50; F84 6.37 -1.65 14.62; F86 3.49 -1.02 14.29; F88 0.40 -1.54 14.55; F91 4.62 -1.59 16.85; H97 3.98 -0.88 17.02; O98 2.19 -0.72 16.89; C99 1.59 -0.14 17.88; C100 0.22 -0.73 18.27; F101 -0.74 0.20 18.30; F102 -0.14 -1.69 17.41; F103 0.29 -1.28 19.49; C104 2.05 0.93 18.59; C105 3.30 1.53 18.27; C106 3.51 3.02 18.64; F107 2.58 3.49 19.48; F108 4.70 3.23 19.17; F109 3.43 3.75 17.49; O110 4.22 1.01 17.64; H111 1.41 1.39 19.34", "the path's end": "In20 4.84 2.60 15.04; In22 1.75 0.06 14.91; In24 4.54 -2.63 14.91; F41 0.08 1.04 15.66; F42 1.31 0.66 13.01; F61 4.40 -3.32 12.99; F70 5.68 -4.22 15.48; F74 2.83 1.80 15.09; F77 2.73 -3.55 15.50; F84 6.35 -1.60 14.69; F86 3.44 -0.99 14.34; F88 0.41 -1.50 14.75; F91 4.44 -1.72 16.87; H97 3.61 -1.12 16.96; O98 2.46 -0.38 16.93; C99 1.96 0.17 18.00; C100 0.89 -0.71 18.66; F101 0.31 -0.13 19.70; F102 -0.06 -1.03 17.77; F103 1.46 -1.85 19.07; C104 2.27 1.38 18.53; C105 3.22 2.29 17.98; C106 3.13 3.77 18.44; F107 2.03 4.03 19.15; F108 4.20 4.07 19.19; F109 3.13 4.58 17.37; O110 4.12 2.02 17.18; H111 1.68 1.72 19.38"}, "notes_on_the_results": {"doubts": ["This path leaves the surface 0.84 eV above its lowest form, so its reaction energy, and any rise to its products, overstate what the exchange has to cost."]}, "run_times": ["search for a molecule's low forms with the learned potential OrbMol-v2, 2 runs (2 to 15 atoms): 16 to 82 s each on 8 vCPUs (AMD EPYC).", "search for the step's paths with the learned potential PET-MAD and D3(BJ) (111 atoms): 8,100 s on 16 vCPUs (AMD EPYC).", "r²SCAN+rVV10 relaxation, with the learned potential PET-MAD choosing the steps, 10 runs (96 to 111 atoms): 27 to 286 s each on 16 vCPUs (AMD EPYC, Intel Xeon).", "r²SCAN+rVV10 single point, with a search for lower electronic states, 16 runs (96 to 111 atoms): 42 to 197 s each on 16 vCPUs (AMD EPYC, Intel Xeon).", "r²SCAN+rVV10 relaxation of a molecule in the DFT code, with the learned potential PET-MAD choosing the steps, 3 runs (2 to 15 atoms): 15 to 44 s each on 8 vCPUs (AMD EPYC).", "r²SCAN+rVV10 single point of a molecule in the DFT code, with a search for lower electronic states, 4 runs (2 to 15 atoms): 14 to 38 s each on 8 vCPUs (AMD EPYC).", "r²SCAN+rVV10 search for saddles and their ends in the DFT code, with the learned potential PET-MAD choosing the steps (111 atoms): 6,591 s on 16 vCPUs (AMD EPYC).", "rev-vdW-DF2 single point of a molecule in the DFT code, with a search for lower electronic states, 3 runs (2 to 15 atoms): 14 to 22 s each on 8 vCPUs (AMD EPYC).", "RPBE single point of a molecule in the DFT code, with a search for lower electronic states, 3 runs (2 to 15 atoms): 8 to 12 s each on 8 vCPUs (AMD EPYC).", "HSE06-D3(BJ) single point of a molecule in the DFT code, with a search for lower electronic states, 2 runs (15 atoms): 17 to 19 s each on one H200.", "ωB97M-V single point of a molecule in the DFT code, with a search for lower electronic states, 2 runs (15 atoms): 18 to 22 s each on one H200.", "HSE06-D3(BJ) single point of a molecule in the DFT code, with a search for lower electronic states, 2 runs (2 atoms): 13 to 19 s each on 8 vCPUs (AMD EPYC).", "ωB97M-V single point of a molecule in the DFT code, with a search for lower electronic states, 2 runs (2 atoms): 36 to 66 s each on 8 vCPUs (AMD EPYC).", "rev-vdW-DF2 single point, with a search for lower electronic states, 2 runs (96 to 109 atoms): 29 to 43 s each on 16 vCPUs (AMD EPYC).", "RPBE single point, with a search for lower electronic states, 2 runs (96 to 109 atoms): 19 to 29 s each on 16 vCPUs (AMD EPYC).", "HSE06-D3(BJ) single point, with a search for lower electronic states, 2 runs (96 to 109 atoms): 14 to 15 s each on one H200.", "ωB97M-V single point, with a search for lower electronic states, 2 runs (96 to 109 atoms): 20 to 34 s each on one H200.", "rev-vdW-DF2 single points on 6 structures in the DFT code, with a search for lower electronic states (111 atoms): 259 s on 16 vCPUs (AMD EPYC).", "RPBE single points on 6 structures in the DFT code, with a search for lower electronic states (111 atoms): 320 s on 16 vCPUs (Intel Xeon).", "HSE06-D3(BJ) single points on 6 structures in the DFT code, with a search for lower electronic states (111 atoms): 76 s on one H200.", "ωB97M-V single points on 6 structures in the DFT code, with a search for lower electronic states (111 atoms): 177 s on one H200.", "r²SCAN+rVV10 force constants by finite differences in the DFT code, 7 runs (96 to 111 atoms): 684 to 2,134 s each on 16 vCPUs (AMD EPYC, Intel Xeon).", "r²SCAN+rVV10 force constants by finite differences in the DFT code, 2 runs (2 to 15 atoms): 41 to 146 s each on 8 vCPUs (AMD EPYC).", "search for bound states with the learned potential PET-MAD and D3(BJ) (111 atoms): 338 s on 16 vCPUs (AMD EPYC).", "search for low forms with the learned potential PET-MAD and D3(BJ) (109 atoms): 1,863 s on 16 vCPUs (AMD EPYC).", "r²SCAN+rVV10 relaxation of a molecule in the DFT code, with the learned potential OrbMol-v2 choosing the steps, 2 runs (2 to 15 atoms): 12 to 27 s each on 16 vCPUs (AMD EPYC).", "r²SCAN+rVV10 single point of a molecule in the DFT code, with a search for lower electronic states (15 atoms): 29 s on 16 vCPUs (AMD EPYC).", "rev-vdW-DF2 single point of a molecule in the DFT code, with a search for lower electronic states (15 atoms): 20 s on 16 vCPUs (AMD EPYC).", "RPBE single point of a molecule in the DFT code, with a search for lower electronic states (15 atoms): 13 s on 16 vCPUs (AMD EPYC)."]}